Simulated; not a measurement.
{"formula": "KPF6", "space_group": "R-3", "property": "relaxed structure and formation energy", "method": {"name": "r²SCAN", "program": "dft", "known_error": "On oxides and halides in our tests, it missed measured formation enthalpies by 0.07 eV per atom and volumes by 1% on average. Its competing phases and elements may have used one too. Put on one zero, their energies agreed within 0.13 meV per atom in nine of ten, but about one magnetic run in fifty ended in another state."}, "notes": ["A learned potential took the relaxation's first steps, and DFT finished it. No distortion of lower symmetry was looked for, except any that an order of spins or orbitals brings, so the crystal may be unstable against one.", "The hull is built from a list of measured and predicted phases of these elements, in the same method. Most of those were relaxed by a learned potential and then loosely by DFT, which in a few left the potential's cell as it was.", "The gap of a halide in r²SCAN is typically 25 to 35% too narrow, by our tests."], "values": {"formation_energy_eV_per_atom": -3.022, "energy_above_hull_meV_per_atom": 0, "cohesive_energy_eV_per_atom": 4.21, "band_gap_eV": 8.61, "gap_is_direct": true, "least_direct_gap_eV": 8.61, "density_g_per_cm3": 2.95, "volume_Å3_per_atom": 12.94, "magnetic_order": "none", "dimensions_of_bonding": 3, "is_polar": false, "nearest_neighbours_Å": {"P–F": 1.62, "K–F": 2.85}, "neighbours": {"K": "12 F (6 at 2.85 and 6 at 2.89 Å)", "P": "6 F at 1.62 Å", "F": "1 P at 1.62 Å and 2 K at 2.85 and 2.89 Å"}, "lowest_mixture_of_other_formulas": [{"formula": "PF5", "space_group": "P6_3/mmc", "share_of_atoms": 0.75, "formation_energy_eV_per_atom": -2.794, "structure_is_from": "the Materials Project"}, {"formula": "KF", "space_group": "Fm-3m", "share_of_atoms": 0.25, "formation_energy_eV_per_atom": -2.929, "structure_is_from": "the Materials Project"}], "energy_above_that_mixture_meV_per_atom": -194}, "measured": ["Measured on KPF6 (α, cubic, Pa-3): density 2.591 g/cm³.", "Measured on KPF6 (phase not stated): density 2.591 g/cm³.", "Measured on KPF6 (phase not stated): formation enthalpy -2350.6 kJ/mol.", "Measured on KPF6 (phase not stated): formation enthalpy -2337 kJ/mol, or -3.028 eV/atom.", "Measured on KPF6 (Pa-3): volume 14.32 Å³/atom (diffraction)."], "structure": {"cell": {"a": 7.142, "c": 7.031}, "sites": [["K", "3a", 0, 0, 0], ["P", "3b", 0, 0, 0.5], ["F", "18f", 0.0707, 0.2092, 0.6337]], "relaxed_in": "r²SCAN", "before_relaxation": {"source": "a calculated one from the Materials Project", "space_group": "R-3", "cell": {"a": 7.119, "c": 6.983}, "sites": [["K", "3a", 0, 0, 0], ["P", "3b", 0, 0, 0.5], ["F", "18f", 0.0833, 0.212, 0.6348]]}}, "notes_on_the_results": {"notes": ["The formation energy is relative to bcc K, black P (measured enthalpies start from red P or else from white P, which lies higher) and F₂ molecules.", "Another structure of this formula, one from the Materials Project in space group Pa-3, lies 10 meV per atom above the crystal.", "The relaxed crystal is itself among the listed phases, one from the Materials Project, and the Materials Project or the COD lists a sample in its space group.", "No moments survive from a start with parallel spins.", "The band gap is direct, at Γ."]}, "run_times": {"relaxation_and_ground_state": ["r²SCAN single point, 2 runs (8 atoms): 4 s (100 k-points, spin-polarised) and 6 s (432 k-points) on 4 vCPUs (AMD EPYC).", "r²SCAN relaxation (8 atoms, 100 k-points, 4 steps): 5 s on 4 vCPUs (AMD EPYC).", "r²SCAN single point with band energies, 2 runs (8 atoms, 100 k-points): 6 s (bands at 108 k-points) and 6 s (bands at 3 k-points) on 4 vCPUs (AMD EPYC).", "Together these used 1.8 vCPU-minutes."]}}